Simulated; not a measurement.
{"material": "amorphous SiO₂/largely crystalline HfO₂ with an oxide layer of 75% Ac and 25% Pm", "family": "dipole layers between amorphous silica and largely crystalline hafnia", "design": {"dopant": "Ac", "codopant": "Pm", "share": 25}, "added_cations_1e14_per_cm2": {"Ac": 5.44, "Pm": 1.81}, "method": "Learned potentials made this structure. NEP89 quenched the two films, and PET-MAD relaxed them, and then, with every mass set to 25 u, melted the middle of the stack at 5000 K, held it at 3200 K for 4.5 ps, cooled it to 1400 K in 9 ps and then to 100 K, and relaxed it. r²SCAN in our DFT code at 500 eV (PAW, Γ point, dipole correction) then relaxed it for up to 12 steps, towards 0.12 eV/Å. Atoms tagged 0 stayed where the potentials put them, and those tagged 2 moved as one body. The undoped stacks' and crystalline oxides' values were calculated beforehand in our DFT code, with the same PAW files. A threshold shift is the vacuum step of a blank, which is the same stack with a layer of HfO₂, less this stack's. The learned potential is poor for open 4f shells, so it melted La in place of Pm, and only the DFT relaxation tells the two apart. There Pm is trivalent, with its 4f electrons held in the core, so their levels are left out of the gap.", "check_against_measurements": "This method missed its check: for six elements, differences between mean shifts were 0.32 V off, where 0.25 was allowed and predicting no change gives 0.44. That supports a large change's direction, and not its size. The other quantities are unchecked. No measured shift was compared for Ac. No measured shift was compared for Pm.", "limits": "There is no silicon channel, gate metal or fixed charge, and the layer was put at the interface by hand. The potentials have no explicit long-range electrostatics. PET-MAD's energies favour large dipoles more than r²SCAN's do, so it probably exaggerates differences between layers. The slab's free faces can set its gap. The melt's height is fixed by an assumed volume for each oxide, which the added thickness mostly repeats.", "note": "This is one small glass. Its step scatters from glass to glass by 0.6 to 1.2 V, depending on the layer, so only the mean of many is a prediction. A state's shares are as our DFT code divides it among the atoms, and another division would give other shares.", "caution": "Some of these results are doubtful; see the notes after them.", "zero_of_the_shifts": "The blank only adds HfO₂ to HfO₂, which should shift nothing, yet its vacuum step lies 0.26 ± 0.05 V from that of the stack with no layer, for an unknown cause. So the zero of these shifts is unsure by about that much, and those from the blank were mostly more negative than the measured ones.", "threshold_shift_of_all_cells_V": {"mean": -0.536, "standard_error": 0.059, "cells": 127, "mean_from_the_stack_with_no_layer": -0.267}, "r2SCAN": {"vacuum_step_hafnia_less_silica_eV": 0.336, "slab_gap_eV": 3.516, "highest_filled_state_shares": {"O": 0.94, "Si": 0.0, "Hf": 0.03, "Ac": 0.03, "Pm": 0.0}, "lowest_empty_state_shares": {"O": 0.67, "Si": 0.28, "Hf": 0.0, "Ac": 0.01, "Pm": 0.04}, "threshold_shift_V": -2.038, "largest_force_left_eV_per_angstrom": 0.091, "dopants": {"Ac": {"effective_coordination_number": 6.23, "oxygen_bond_angstrom": 2.544, "share_of_its_oxygens_on_Si": 0.38, "share_of_its_oxygens_on_Hf": 0.72}, "Pm": {"effective_coordination_number": 4.43, "oxygen_bond_angstrom": 2.272, "share_of_its_oxygens_on_Si": 0.8, "share_of_its_oxygens_on_Hf": 0.2}}, "Si_O_Si_bridges": 41, "oxygens_on_one_Si": 14, "O_O_bonds": 0}, "structure_from_the_learned_potentials": {"cell_angstrom": [10.5, 10.5, 30.0], "elements": "O O O O O Si Si Si Si O Si Si O O O O O O O O Si Si O O Si Si O O O O Si O O Si Si O O Si O O Si Si Si Si O Si O O O O O O Si Si O O O Si O O O O O Si O O O O O Si O O Hf O Hf Hf Hf Hf O O O O O O O O O O O Hf O O O O O O O O O O O O O O Hf Hf Hf O O O O O Hf Hf Hf O O O O O Hf Hf Hf Hf Hf Hf O Hf O Hf Hf O O O O O Hf Hf O O Hf O O O Ac O O Pm O O O O Ac O O Ac O Pm Ac Ac O Ac O O", "tags": "01101001111001001110010101100011110000111111101110000111000000000011100122111121112121122122212112121221121221212121121212212222112211112122211211111111111111111111", "positions_angstrom": [[1.5, 6.109, 8.808], [8.568, 4.38, 13.226], [0.577, 9.85, 11.257], [9.453, 1.032, 5.482], [10.04, 8.033, 12.858], [4.208, 8.184, 6.487], [9.647, 2.476, 6.276], [9.234, 9.147, 13.739], [0.521, 8.276, 11.595], [3.907, 9.443, 10.892], [7.89, 4.39, 9.724], [3.072, 6.487, 8.675], [7.533, 4.379, 8.178], [10.172, 3.758, 15.587], [8.498, 3.562, 5.863], [2.8, 2.696, 7.801], [2.44, 1.717, 10.179], [2.342, 4.002, 11.679], [4.458, 7.442, 12.657], [9.347, 2.106, 7.84], [7.524, 4.675, 6.591], [10.458, 5.331, 15.175], [7.769, 8.031, 7.92], [4.663, 2.992, 10.794], [6.704, 9.218, 7.95], [10.446, 6.459, 9.071], [7.717, 8.797, 14.17], [3.265, 4.152, 5.716], [8.193, 6.123, 6.207], [9.105, 8.671, 5.68], [3.136, 2.648, 11.35], [6.589, 2.846, 12.52], [9.137, 0.503, 9.994], [3.354, 1.969, 14.425], [9.963, 10.041, 5.993], [0.976, 9.902, 5.474], [5.645, 8.907, 6.765], [2.952, 1.328, 8.665], [5.957, 0.722, 11.06], [3.283, 1.858, 12.794], [7.093, 4.459, 12.67], [3.615, 7.912, 11.392], [9.919, 0.498, 11.425], [6.139, 2.342, 11.03], [9.482, 5.114, 9.582], [2.338, 2.895, 6.244], [10.402, 1.95, 11.821], [3.657, 6.817, 10.167], [7.266, 5.09, 11.07], [3.351, 7.867, 7.84], [0.69, 3.065, 6.112], [9.98, 10.101, 7.615], [4.397, 5.188, 6.354], [5.045, 10.261, 10.077], [5.957, 9.136, 9.386], [5.996, 5.198, 13.587], [5.934, 4.643, 6.151], [2.359, 10.478, 6.089], [3.961, 5.355, 7.923], [3.424, 9.337, 5.667], [2.252, 0.192, 7.721], [2.692, 1.472, 5.494], [4.458, 0.77, 8.929], [8.807, 7.499, 6.813], [10.143, 7.243, 7.676], [4.354, 6.725, 5.74], [10.378, 7.391, 10.386], [1.353, 5.595, 16.053], [7.397, 2.828, 10.072], [9.003, 0.622, 8.397], [7.481, 0.161, 7.967], [2.03, 7.766, 11.913], [4.005, 5.041, 24.098], [5.155, 3.29, 24.522], [7.369, 10.425, 18.284], [9.197, 1.476, 20.715], [1.481, 2.928, 16.485], [2.479, 7.098, 16.919], [10.405, 3.3, 24.526], [6.835, 8.609, 18.816], [3.992, 6.499, 15.633], [9.418, 3.428, 20.622], [2.713, 3.298, 24.473], [9.154, 9.63, 17.659], [5.475, 5.041, 22.709], [9.339, 5.958, 19.709], [1.37, 6.468, 20.896], [5.474, 8.543, 22.706], [10.401, 10.299, 24.521], [0.526, 9.914, 16.817], [7.96, 10.297, 24.472], [8.002, 8.547, 22.515], [5.476, 1.544, 22.704], [3.884, 8.063, 18.136], [2.71, 10.294, 24.469], [2.324, 5.436, 18.792], [0.617, 5.4, 13.671], [2.754, 1.55, 22.514], [3.78, 0.333, 20.088], [2.752, 8.548, 22.509], [0.3, 3.765, 18.12], [5.152, 10.293, 24.519], [5.15, 6.791, 24.521], [8.705, 1.515, 18.769], [9.051, 2.919, 17.332], [1.34, 10.299, 22.996], [2.292, 1.674, 19.751], [8.003, 5.045, 22.517], [10.401, 6.796, 24.522], [4.077, 6.964, 20.526], [7.958, 6.8, 24.472], [5.785, 1.494, 18.38], [6.594, 3.294, 22.997], [5.422, 1.593, 20.335], [1.344, 3.3, 22.998], [6.46, 10.163, 16.479], [6.77, 6.512, 20.687], [8.005, 1.549, 22.516], [0.572, 0.584, 20.524], [7.962, 3.297, 24.474], [3.45, 5.048, 20.406], [4.003, 8.542, 24.095], [9.253, 8.546, 24.1], [7.755, 4.8, 20.327], [6.59, 6.793, 22.997], [9.256, 5.046, 24.101], [2.709, 6.798, 24.465], [4.008, 1.543, 24.097], [1.57, 3.423, 20.791], [0.499, 4.873, 19.836], [6.591, 10.295, 22.996], [0.224, 8.548, 22.71], [6.632, 3.189, 20.908], [2.834, 2.445, 17.884], [0.781, 7.945, 17.905], [3.959, 2.975, 20.284], [9.257, 1.548, 24.101], [5.527, 7.08, 19.102], [0.226, 1.552, 22.71], [2.754, 5.043, 22.512], [1.338, 6.797, 22.994], [7.141, 0.365, 20.51], [2.246, 1.207, 15.349], [0.224, 5.047, 22.708], [5.565, 3.871, 17.188], [9.246, 6.299, 15.575], [8.967, 10.436, 12.668], [10.412, 4.156, 11.894], [5.113, 5.051, 19.125], [2.249, 8.874, 16.044], [0.061, 1.493, 16.749], [7.494, 2.563, 16.125], [7.111, 0.91, 14.541], [1.856, 0.037, 18.278], [3.051, 3.492, 15.0], [8.831, 7.228, 17.753], [4.802, 1.464, 14.949], [6.223, 7.127, 14.933], [2.208, 8.553, 19.994], [3.094, 5.585, 13.608], [6.406, 6.442, 17.156], [3.981, 10.48, 17.036], [7.78, 4.2, 18.32], [10.07, 9.665, 14.996]]}, "structure_after_r2SCAN": {"cell_angstrom": [10.5, 10.5, 30.0], "elements": "O O O O O Si Si Si Si O Si Si O O O O O O O O Si Si O O Si Si O O O O Si O O Si Si O O Si O O Si Si Si Si O Si O O O O O O Si Si O O O Si O O O O O Si O O O O O Si O O Hf O Hf Hf Hf Hf O O O O O O O O O O O Hf O O O O O O O O O O O O O O Hf Hf Hf O O O O O Hf Hf Hf O O O O O Hf Hf Hf Hf Hf Hf O Hf O Hf Hf O O O O O Hf Hf O O Hf O O O Ac O O Pm O O O O Ac O O Ac O Pm Ac Ac O Ac O O", "tags": "01101001111001001110010101100011110000111111101110000111000000000011100122111121112121122122212112121221121221212121121212212222112211112122211211111111111111111111", "positions_angstrom": [[1.5, 6.109, 8.808], [8.724, 4.283, 12.725], [0.704, 9.876, 11.108], [9.453, 1.032, 5.482], [10.148, 8.098, 12.775], [4.208, 8.184, 6.487], [9.647, 2.476, 6.276], [9.346, 9.202, 13.649], [0.63, 8.325, 11.536], [3.946, 9.53, 10.869], [7.897, 4.449, 9.722], [3.072, 6.487, 8.675], [7.533, 4.379, 8.178], [10.5, 3.998, 15.231], [8.498, 3.562, 5.863], [2.8, 2.696, 7.801], [2.426, 1.729, 10.134], [2.48, 4.072, 11.48], [4.632, 7.574, 12.56], [9.347, 2.106, 7.84], [7.524, 4.675, 6.591], [10.645, 5.574, 14.77], [7.769, 8.031, 7.92], [4.721, 2.998, 10.538], [6.704, 9.218, 7.95], [10.458, 6.488, 9.077], [7.81, 8.906, 13.998], [3.265, 4.152, 5.716], [8.193, 6.123, 6.207], [9.105, 8.671, 5.68], [3.228, 2.694, 11.203], [6.487, 3.027, 12.43], [9.175, 0.518, 9.974], [3.541, 2.034, 14.209], [9.963, 10.041, 5.993], [0.976, 9.902, 5.474], [5.645, 8.907, 6.765], [2.952, 1.328, 8.665], [6.05, 0.79, 11.004], [3.425, 1.87, 12.59], [7.194, 4.573, 12.504], [3.711, 7.99, 11.336], [10.075, 0.535, 11.342], [6.178, 2.419, 10.954], [9.504, 5.142, 9.579], [2.338, 2.895, 6.244], [10.609, 1.973, 11.678], [3.708, 6.857, 10.13], [7.116, 5.22, 10.912], [3.351, 7.867, 7.84], [0.69, 3.065, 6.112], [9.98, 10.101, 7.615], [4.397, 5.188, 6.354], [5.104, 10.317, 10.076], [5.976, 9.151, 9.386], [6.312, 5.368, 13.566], [5.934, 4.643, 6.151], [2.359, 10.478, 6.089], [3.961, 5.355, 7.923], [3.424, 9.337, 5.667], [2.252, 0.192, 7.721], [2.692, 1.472, 5.494], [4.458, 0.77, 8.929], [8.807, 7.499, 6.813], [10.143, 7.243, 7.676], [4.354, 6.725, 5.74], [10.441, 7.445, 10.345], [1.552, 6.05, 15.519], [7.51, 2.877, 10.085], [9.003, 0.622, 8.397], [7.481, 0.161, 7.967], [2.14, 7.834, 11.852], [4.369, 5.42, 23.727], [5.519, 3.669, 24.152], [7.729, 10.741, 18.048], [9.564, 1.863, 20.376], [1.713, 3.087, 16.202], [2.737, 7.342, 16.641], [10.769, 3.679, 24.156], [7.119, 8.948, 18.546], [4.231, 6.523, 15.457], [9.785, 3.811, 20.286], [3.077, 3.677, 24.103], [9.512, 9.986, 17.517], [5.839, 5.421, 22.338], [9.664, 6.324, 19.299], [1.722, 6.773, 20.527], [5.838, 8.922, 22.336], [10.765, 10.678, 24.151], [0.879, 10.183, 16.543], [8.323, 10.676, 24.101], [8.365, 8.926, 22.144], [5.84, 1.924, 22.333], [4.182, 8.37, 17.805], [3.074, 10.674, 24.098], [2.611, 5.853, 18.36], [0.715, 5.542, 13.229], [3.118, 1.929, 22.144], [4.152, 0.688, 19.712], [3.116, 8.928, 22.139], [0.599, 4.102, 17.736], [5.516, 10.673, 24.148], [5.514, 7.171, 24.151], [9.002, 1.919, 18.476], [9.306, 3.269, 16.987], [1.704, 10.679, 22.626], [2.659, 2.026, 19.452], [8.367, 5.425, 22.146], [10.765, 7.175, 24.152], [4.386, 7.305, 20.207], [8.322, 7.179, 24.102], [6.14, 1.853, 18.051], [6.958, 3.673, 22.626], [5.775, 1.976, 19.978], [1.707, 3.679, 22.628], [6.824, 10.454, 16.253], [7.094, 6.852, 20.34], [8.369, 1.928, 22.145], [0.946, 0.937, 20.218], [8.326, 3.676, 24.103], [3.736, 5.417, 20.031], [4.367, 8.922, 23.724], [9.617, 8.926, 23.729], [8.097, 5.18, 19.953], [6.953, 7.172, 22.627], [9.62, 5.425, 23.73], [3.073, 7.178, 24.094], [4.372, 1.922, 23.727], [1.924, 3.825, 20.413], [0.797, 5.232, 19.437], [6.955, 10.674, 22.626], [0.588, 8.928, 22.339], [7.004, 3.554, 20.548], [3.123, 2.765, 17.585], [1.057, 8.251, 17.572], [4.303, 3.337, 19.965], [9.621, 1.928, 23.73], [5.814, 7.426, 18.762], [0.59, 1.931, 22.34], [3.118, 5.423, 22.142], [1.702, 7.177, 22.623], [7.458, 0.699, 20.224], [2.432, 1.302, 15.143], [0.588, 5.427, 22.337], [5.852, 4.252, 16.799], [9.369, 6.442, 15.157], [9.146, 10.509, 12.586], [10.64, 4.137, 11.638], [5.392, 5.406, 18.779], [2.584, 9.132, 15.745], [0.259, 1.751, 16.446], [7.773, 2.919, 15.772], [7.376, 1.136, 14.309], [2.154, 0.365, 17.982], [3.228, 3.583, 14.694], [9.078, 7.589, 17.304], [5.006, 1.574, 14.693], [6.274, 7.349, 14.651], [2.493, 8.904, 19.651], [3.183, 5.702, 13.455], [6.655, 6.826, 16.813], [4.345, 10.738, 16.841], [8.078, 4.586, 17.955], [10.198, 9.694, 14.894]]}, "notes_on_the_results": {"known_limit": "Where our DFT code holds a lanthanide's 4f shell in the core, it uses pslibrary's PAW files with an added f projector. That projector was set by agreement with VASP, so a repeat in VASP isn't wholly independent. "}, "run_times": ["melt and quench of 2 cells with the learned potential PET-MAD, 64 runs (164 atoms): 2,032 to 6,404 s each on 4 vCPUs (AMD EPYC, Intel Xeon).", "r²SCAN relaxation in our DFT code, 127 runs (164 atoms): 385 to 2,608 s each on 16 vCPUs (AMD EPYC, Intel Xeon).", "HSE06 single point in our DFT code, 4 runs (164 atoms): 927 to 1,540 s each on 16 vCPUs (AMD EPYC)."]}